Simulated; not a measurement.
{"formula": "Ir4AlB3", "space_group": "Pmmm", "property": "plasma frequency and Fermi velocity", "method": {"name": "r²SCAN", "program": "The DFT code and BoltzTraP2 26.3.1", "known_error": "In our tests on 28 metals, its plasma frequencies missed the measured ones by 13% in the median and were mostly too high, most of all in the magnets Fe and FeSn, at 1.7 and 2.6 times the measured."}, "notes": ["BoltzTraP2 interpolated the bands from 572 irreducible k-points. The sums over the Fermi surface are at 300 K, without spin–orbit coupling. The plasma frequency is Drude's, unscreened. All electrons are taken to have one mean free path λ, which isn't calculated. Correlations that make electrons heavier are left out."], "structure": {"cell": {"a": 2.793, "b": 2.833, "c": 23.148}, "sites": [["Ir", "2q", 0, 0, 0.3079], ["Ir", "2r", 0, 0.5, 0.4203], ["Ir", "2s", 0.5, 0, 0.196], ["Ir", "2t", 0.5, 0.5, 0.0811], ["Al", "1a", 0, 0, 0], ["Al", "1d", 0.5, 0, 0.5], ["B", "2q", 0, 0, 0.1227], ["B", "2r", 0, 0.5, 0.2402], ["B", "2s", 0.5, 0, 0.3767]], "relaxed_in": "r²SCAN", "starting_structure": "a calculated one from the Open Quantum Materials Database"}, "values": {"plasma_frequency_eV": 4.97, "rms_fermi_velocity_1e5_m_per_s": 7.48, "resistivity_times_mean_free_path_1e-16_ohm_m2": 15.5, "lowest_plasma_frequency_eV": 4.08, "highest_plasma_frequency_eV": 5.67, "resistivity_times_mean_free_path_along_best_axis_1e-16_ohm_m2": 11.6, "resistivity_times_mean_free_path_along_worst_axis_1e-16_ohm_m2": 29.1}, "ground_state": {"method": "r²SCAN", "program": "dft", "energy_above_hull_meV_per_atom": 68, "magnetic_order": "none"}, "notes_on_the_results": {"notes": ["The plasma frequency is 5.67 eV along b, 5.05 along a and 4.08 along c, with a root mean square of 4.97. On their own k-mesh, these sums have 0.19 states per eV and atom at the Fermi level.", "The resistivity times λ is 11.6 × 10⁻¹⁶ Ω m² along b, 13.6 along a and 29.1 along c, with a harmonic mean of 15.5."]}, "run_times": {"this_property": ["r²SCAN single point with band energies, 5 runs (16 atoms, 242 k-points): from 11 s (bands at 108 k-points) to 29 s (bands at 320 k-points) on 16 vCPUs (AMD EPYC), summing to 1.9 min.", "BoltzTraP2, band interpolation and Boltzmann transport, 3 runs (16 atoms, 12 bands): from 10 s (108 irreducible k-points) to 13 s (572 irreducible k-points) on 4 vCPUs (AMD EPYC), summing to 33 s.", "Together these used 33 vCPU-minutes."]}}